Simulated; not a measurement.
{"formula": "MgAl2O4", "space_group": "Fd-3m", "property": "the elastic constants, and the bulk, shear and Young's moduli", "method": {"name": "small strains, starting from the crystal as relaxed in MS2", "program": "VASP 6.6.1", "run_in": "MS2", "as_run": ["VASP strained the relaxed crystal, in MS2."], "in_general": "The cell is strained slightly along each independent direction, its atoms are relaxed, and the elastic constants are read from the stresses, in the ground state's own method and magnetic order. The moduli are Hill's means for a dense polycrystal at 0 K. They say how a perfect crystal gives at first, and nothing of when it yields or breaks. Our DFT code, VASP or ABINIT gives the forces and stresses, and our own scripts fit the constants to them. Outside our DFT code they also relax the atoms, and they correct VASP's stress for its cutoff."}, "notes": ["VASP strained the relaxed crystal, in MS2."], "structure": {"origin_choice": 2, "cell": {"a": 8.079}, "sites": [["Mg", "8a", 0.125, 0.125, 0.125], ["Al", "16d", 0.5, 0.5, 0.5], ["O", "32e", 0.2635, 0.2635, 0.2635]], "relaxed_in": "MS2", "starting_structure": "a measured one from the Crystallography Open Database"}, "values": {"bulk_modulus_in_GPa": 200, "shear_modulus_in_GPa": 105, "Young's_modulus_in_GPa": 268}, "notes_on_the_results": {"notes": ["Elastic constants in GPa (atoms relaxed under strains of about 1%): C₁₁ = 281, C₁₂ = 160, C₄₄ = 152.", "A polycrystal, by Hill's mean: bulk modulus 200 GPa, shear modulus 105 GPa, Young's modulus 268 GPa, Poisson's ratio 0.28."]}, "run_times": {"this_calculation": ["The learned potential PET-OMat, finite-difference Hessian to precondition DFT's relaxation, 3 runs (14 atoms): 18 to 19 s each on 4 vCPUs (AMD EPYC), summing to 56 s.", "VASP, MS2 relaxation in a fixed cell for the elastic constants, 2 runs (14 atoms, 5×5×5 k-mesh, 3 steps): 2.7 to 2.8 min each on 16 vCPUs (Intel Xeon).", "VASP, MS2 relaxation in a fixed cell for the elastic constants (14 atoms, 5×5×5 k-mesh, 1 step): 69 s on 4 vCPUs (AMD EPYC).", "Together these used 97 vCPU-minutes."]}}